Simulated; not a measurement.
{"formula": "Ba8InGa2", "space_group": "Imm2", "property": "orbital make-up of the electronic states", "method": {"name": "r²SCAN, with Löwdin's projections of the states", "program": "our DFT code", "known_error": "In our tests on 61 crystals, our DFT code and VASP agreed within 0.05 eV on a centre and 1 point on a share nine times in ten, but another choice of orbitals often changes a share by 10 to 60% of itself, and typically moves a centre by 0.1 eV, or by 0.3 for an early metal's d and 0.7 for a metal's p."}, "notes": ["Our DFT code projects the states on free atoms' orbitals, made orthogonal by Löwdin's method, and our own script averages over energy, so counts and shares are approximate.", "A shell's centre is the mean energy of the middle 80% of its filled states, over all its element's atoms, and its marks are the means around their 10% and 90% points. Its count includes its share of the bonds, so a formally empty shell has one too.", "Energies are from the Fermi level, and states are counted down to −17 eV. A shell may have gaps between its marks, so its centre is a mean and needn't be a level. Weight in a distant band can pull a mark far out, and the centre too.", "Densities of states are of both spins, and are converged to about 5%, except beside narrow peaks and in dips. Those at the Fermi level are averaged over about 0.1 eV, so beside a steep edge they take in its tail.", "The rest of the states lies in shells that aren't named, such as most elements' outer s, or in no orbital, as between the atoms. Most metals' empty p shells aren't projected on, so their neighbours' counts and shares take in part of that weight.", "The empty d shell of Ba is projected on for the shares, and not for the counts.", "The d shell of Ba is wide enough to take in part of the neighbours' states, so its weight at the Fermi level can be too high.", "These states are calculated without spin–orbit coupling, which would split Ba 5p and In 5p."], "caution": "The crystal's structure or ground state is in some doubt; see the notes after the results.", "values": {"filled_shells": {"Ba 5p": {"electrons_per_atom": 6.0, "centre_eV": -14.39, "lower_mark_eV": -14.8, "upper_mark_eV": -14.0}, "In 5s": {"electrons_per_atom": 1.6, "centre_eV": -4.85, "lower_mark_eV": -5.0, "upper_mark_eV": -4.2}, "In 5p": {"electrons_per_atom": 3.7, "centre_eV": -0.78, "lower_mark_eV": -2.7, "upper_mark_eV": -0.2}, "Ga 4s": {"electrons_per_atom": 1.7, "centre_eV": -5.28, "lower_mark_eV": -5.6, "upper_mark_eV": -4.5}, "Ga 4p": {"electrons_per_atom": 3.4, "centre_eV": -0.72, "lower_mark_eV": -2.5, "upper_mark_eV": -0.2}}, "states_at_the_fermi_level_per_eV_per_atom": 0.64, "mean_states_per_eV_per_atom_in_ranges_from_the_fermi_level": {"−1.5 to 0 eV": 1.05, "−0.3 to 0 eV": 0.97, "0 to 0.3 eV": 0.42, "0 to 1.5 eV": 1.07}, "shares_at_the_fermi_level_percent": {"Ba 5d": 54, "Ga 4p": 26, "In 5p": 9, "the rest": 10}, "states_at_the_fermi_level_per_eV_per_atom_of_its_element": {"Ba 5d": 0.47, "In 5s": 0.008, "In 5p": 0.63, "Ga 4s": 0.016, "Ga 4p": 0.92}}, "structure": {"cell": {"a": 5.98, "b": 19.861, "c": 8.218}, "sites": [["Ba", "2a", 0, 0, 0], ["Ba", "2b", 0, 0.5, 0.2023], ["Ba", "4d", 0, 0.1587, 0.6357], ["Ba", "4d", 0, 0.211, 0.0969], ["Ba", "4d", 0, 0.3985, 0.7775], ["In", "2a", 0, 0, 0.4192], ["Ga", "4d", 0, 0.3443, 0.3819]], "relaxed_in": "r²SCAN", "starting_structure": "a calculated one from the Alexandria database"}, "ground_state": {"method": "r²SCAN", "program": "our DFT code", "energy_above_hull_meV_per_atom": 11, "magnetic_order": "ferromagnetic", "kind_of_order_is_decided_in_this_method": false}, "notes_on_the_results": {"notes": ["Within 1.5 eV of the Fermi level the density of states, per eV and atom and averaged over about 0.1 eV, is highest (1.57) at the upper end of that range. Within 1.5 eV of the Fermi level it is lowest (0.37) at +0.20 eV.", "The remaining notes are on the crystal's structure and ground state.", "DFT often gives a metal weak moments that the real one lacks, so this one's may not be real."]}, "run_times": {"this_property": ["Our DFT code, r²SCAN single point with density of states, 2 runs (11 atoms, 6×6×6 k-mesh, 12×12×12 k-mesh for the density of states, spin-polarised): 11 to 22 min each on 16 vCPUs (Intel Xeon).", "Of these, the runs added for the analysis of the shells (methods run: r²SCAN) used 3.0 vCPU-hours.", "Of these, the runs added for the analysis of the Fermi level (methods run: r²SCAN) used 5.8 vCPU-hours.", "A calculation may also rest on runs that weren't added for it."]}}